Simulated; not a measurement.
{"formula": "ScIrSb", "space_group": "Pnma", "property": "Bader charges", "method": {"name": "r²SCAN, with Bader's analysis of the density", "program": "our DFT code", "known_error": "In our tests on over 100 crystals, our DFT code's and VASP's mean charges of an element differed by 0.01 e in the median, and by about 0.3 e at most, in perchlorates, where our DFT code's match a calculation with all the electrons."}, "notes": ["A Bader charge is not an oxidation state: in a salt it's usually smaller, and in an alloy it also counts how the atoms share the space.", "Our own script averages the atoms' charges, and gives any maximum of the density on a bond between two like atoms of a non-metal or metalloid to those atoms.", "Electrons between the atoms, as in an electride, count as an atom's unless the density has a maximum there.", "The values leave out spin–orbit coupling."], "values": {"mean_charges_e": {"Sc": 1.62, "Ir": -1.67, "Sb": 0.05}, "mean_basin_volumes_Å3": {"Sc": 11.4, "Ir": 25.6, "Sb": 21.1}}, "structure": {"cell": {"a": 6.832, "b": 4.365, "c": 7.805}, "sites": [["Sc", "4c", 0.0066, 0.25, 0.1891], ["Ir", "4c", 0.2843, 0.25, 0.915], ["Sb", "4c", 0.18, 0.25, 0.5942]], "relaxed_in": "r²SCAN", "starting_structure": "a calculated one from the Alexandria database"}, "ground_state": {"method": "r²SCAN", "program": "our DFT code", "energy_above_hull_meV_per_atom": 87, "magnetic_order": "none"}, "notes_on_the_results": {"notes": ["The remaining notes are on the crystal's structure and ground state.", "The crystal lies 87 meV per atom above another structure of this formula, one from OQMD in space group F-43m."]}, "run_times": {"this_property": ["Our DFT code, r²SCAN single point with Bader charges (12 atoms, 400 k-points): 9 s on 16 vCPUs (AMD EPYC)."]}}